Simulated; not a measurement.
{"formula": "C8H6CdClN3O3S", "space_group": "P2_1", "property": "one free layer's structure and bands, and the energy to peel it off the crystal", "method": {"name": "r²SCAN+rVV10, with HSE06 for the gap that is marked so", "program": "dft", "known_error": "In our tests its exfoliation energies lay within the wide scatter of measurements for three crystals and 35% under the one measurement for a fourth, the gaps of 11 monolayers were on average a fifth narrower than tunnelling spectra give on a substrate (which itself narrows them), and the ionisation energies of three dichalcogenides were within 0.15 eV of the usual values on a substrate, so that with the narrow gaps their affinities came out 0.4 to 0.6 eV too large, while wide-gap BN's ionisation energy was 1.5 eV too small. Those tests were all without HSE06."}, "notes": ["The layer's values leave out spin–orbit coupling.", "The shortest contact between the crystal's layers is O–H.", "The layer was relaxed with about 14 Å of vacuum between its images, keeping its symmetry, and wasn't tested for distortions or unstable vibrations. Its cell is converged to about 0.3% by its stress, with any steps made between relaxations in fixed cells.", "The space group and the ground state are the bulk crystal's, as are the sizes of the errors in the later notes, though their warnings about the method hold for the layer too.", "The remaining notes are on the crystal's structure and ground state.", "The gap in r²SCAN+rVV10 is typically 20 to 30% too narrow, by our tests."], "caution": "Some of these results are doubtful; see the notes after them.", "structure": {"free_layer": {"layer_group_in_its_standard_setting": "p2_111", "cell": {"a": 7.768, "b": 11.405, "gamma": 90.0}, "columns": ["element", "x", "y", "height_Å"], "atoms": [["Cd", 0.5199, 0.0022, -0.162], ["Cd", 0.0199, 0.9978, 0.162], ["C", 0.2979, 0.3871, -3.094], ["C", 0.3016, 0.5064, -2.813], ["C", 0.252, 0.308, -2.099], ["C", 0.2593, 0.5443, -1.535], ["C", 0.3921, 0.7443, -1.423], ["C", 0.2096, 0.3469, -0.822], ["C", 0.1368, 0.7277, -0.582], ["C", 0.2133, 0.4657, -0.531], ["C", 0.7133, 0.5343, 0.531], ["C", 0.6368, 0.2723, 0.582], ["C", 0.7096, 0.6531, 0.822], ["C", 0.8921, 0.2557, 1.423], ["C", 0.7593, 0.4557, 1.535], ["C", 0.752, 0.692, 2.099], ["C", 0.8016, 0.4936, 2.813], ["C", 0.7979, 0.6129, 3.094], ["O", 0.2435, 0.1409, -3.853], ["O", 0.4227, 0.118, -1.865], ["O", 0.1092, 0.107, -1.672], ["O", 0.6092, 0.893, 1.672], ["O", 0.9226, 0.882, 1.865], ["O", 0.7435, 0.8591, 3.853], ["N", 0.262, 0.6663, -1.225], ["N", 0.349, 0.846, -0.921], ["N", 0.1878, 0.8355, -0.4], ["N", 0.6877, 0.1645, 0.4], ["N", 0.849, 0.154, 0.921], ["N", 0.762, 0.3337, 1.225], ["H", 0.3281, 0.3546, -4.084], ["H", 0.3335, 0.5695, -3.584], ["H", 0.5125, 0.7245, -1.908], ["H", 0.6836, 0.5021, -0.464], ["H", 0.0135, 0.6923, -0.296], ["H", 0.1785, 0.2826, -0.062], ["H", 0.6785, 0.7174, 0.062], ["H", 0.5135, 0.3077, 0.296], ["H", 0.1836, 0.4979, 0.464], ["H", 0.0125, 0.2755, 1.908], ["H", 0.8335, 0.4305, 3.584], ["H", 0.8281, 0.6454, 4.084], ["S", 0.2555, 0.154, -2.431], ["S", 0.7555, 0.846, 2.431], ["Cl", 0.7802, 0.9103, -1.382], ["Cl", 0.2802, 0.0897, 1.382]], "relaxed_in": "r²SCAN+rVV10"}, "bulk_crystal": {"cell": {"a": 6.55, "b": 7.757, "c": 10.353, "beta": 99.32}, "sites": [["Cd", "2a", 0.0141, 0.0004, 0.4935], ["C", "2a", 0.0299, 0.7918, 0.9763], ["C", "2a", 0.0219, 0.247, 0.903], ["C", "2a", 0.12, 0.2872, 0.1352], ["C", "2a", 0.2216, 0.1964, 0.8919], ["C", "2a", 0.3192, 0.2371, 0.1228], ["C", "2a", 0.3714, 0.1898, 0.0029], ["C", "2a", 0.3964, 0.6041, 0.7204], ["C", "2a", 0.4344, 0.8801, 0.7006], ["O", "2a", 0.1212, 0.6124, 0.3226], ["O", "2a", 0.1305, 0.926, 0.3008], ["O", "2a", 0.3654, 0.7471, 0.1996], ["N", "2a", 0.2447, 0.6598, 0.6324], ["N", "2a", 0.2676, 0.834, 0.6203], ["N", "2a", 0.4815, 0.2391, 0.2333], ["H", "2a", 0.0849, 0.3222, 0.2303], ["H", "2a", 0.1864, 0.8317, 0.97], ["H", "2a", 0.2605, 0.1658, 0.7968], ["H", "2a", 0.4281, 0.4719, 0.7501], ["H", "2a", 0.4983, 1.0087, 0.7141], ["H", "2a", 0.4717, 0.6528, 0.0049], ["S", "2a", 0.1647, 0.7585, 0.2416], ["Cl", "2a", 0.2594, 0.2591, 0.5162]], "relaxed_in": "r²SCAN+rVV10", "starting_structure": "a measured one from the Crystallography Open Database"}}, "values": {"exfoliation_energy_meV_per_Å2": 29.9, "exfoliation_energy_meV_per_atom": 57, "layer_band_gap_eV": 3.67, "layer_gap_is_direct": true, "layer_valence_top_at": "Γ", "layer_conduction_bottom_at": "Γ", "layer_band_gap_hse06_eV": 4.83, "layer_ionisation_energy_eV": 6.85, "layer_electron_affinity_eV": 3.18, "layer_magnetic_order": "none", "layer_thickness_between_outermost_nuclei_Å": 8.17, "layer_strain_when_freed_percent": {"least": 0.1, "greatest": 0.8}, "layer_spacing_in_the_crystal_Å": 5.91, "shortest_contact_between_layers_Å": 2.18}, "ground_state": {"method": "r²SCAN+rVV10", "program": "dft", "energy_above_hull_meV_per_atom": 251, "magnetic_order": "none"}, "notes_on_the_results": {"notes": ["The layer changes its shape when it's freed, with atoms moving by up to 0.8 Å.", "In the search for a better stacking of the layers, at least one stacking formed or broke a bond as its atoms relaxed, and is counted as it was before that.", "Where the edges lie is less sure than the gap, since other valleys may come close.", "In HSE06, by the DFT code, at the same positions and without spin–orbit coupling, the layer's gap is 4.83 eV, direct or nearly so. The crystal's gap in HSE06 is 5.27 eV."]}, "run_times": {"this_property": ["r²SCAN+rVV10 single point, 9 runs (46 atoms): from 11 s (30 k-points) to 18 s (6 k-points, cell with vacuum) on 16 vCPUs (AMD EPYC), summing to 2.0 min.", "r²SCAN+rVV10 relaxation in a fixed cell, 5 runs (46 atoms): from 37 s (6 k-points, cell with vacuum, 8 steps) to 82 s (30 k-points, 27 steps) on 16 vCPUs (AMD EPYC), summing to 4.4 min.", "r²SCAN+rVV10 single point with band energies, 2 runs (46 atoms, 6 k-points, cell with vacuum): 45 s (bands at 10 k-points) and 82 s (bands at 42 k-points) on 16 vCPUs (AMD EPYC).", "HSE06 single point with band energies (46 atoms, 4 k-points, bands at 1 k-point, cell with vacuum): 49 s on 32 vCPUs (AMD EPYC).", "HSE06 single point with band energies (46 atoms, 12 k-points, bands at 3 k-points): 39 s on 16 vCPUs (AMD EPYC).", "Together these used 2.9 vCPU-hours."]}}